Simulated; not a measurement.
{"formula": "CaCoRhAs2", "space_group": "I-4m2", "property": "magnetocrystalline anisotropy and orbital moments", "method": {"name": "r²SCAN with spin–orbit coupling, in the projected form, by second variation, summed by tetrahedra", "program": "dft", "known_error": "On 20 ferromagnetic metals in our tests, given their measured structures and orders, it had the measured easy direction for 16 and the anisotropy constant within a factor of two for 10, but another order can reverse its sign. r²SCAN has no unique form for spins that can tilt. On 60 random magnets with small cells, in the DFT code but with smearing, older PAW data and coarser k-meshes, the spin–orbit part in its multicollinear form, which we trust less, differed from the projected form's by a median of 21%, and had the other sign for 6. In the projected form, second variation came within 10% of self-consistent runs for 56 of the 58 of those that had both."}, "notes": ["In the calculated order, spins are opposed in all of the Co–Co pairs at 4.09 Å and in none at 5.79 Å. The real crystal's pattern can be another.", "The anisotropy is for 0 K, and includes the dipolar energy. We haven't tested the orbital moments against measurements.", "The remaining notes are on the crystal's structure and ground state.", "r²SCAN puts the magnetic metals Cr, Fe and Co too low in energy beside many of their compounds, so one that has been made can seem unstable, most of all where that element is among its competing phases.", "r²SCAN can give a metal moments that are too large, or that the real one lacks, and can choose the wrong order."], "caution": "The crystal's structure or ground state is in some doubt; see the notes after the results.", "structure": {"cell": {"a": 4.095, "c": 10.368}, "sites": [["Ca", "2a", 0, 0, 0], ["Co", "2c", 0, 0.5, 0.25], ["Rh", "2d", 0, 0.5, 0.75], ["As", "4e", 0, 0, 0.371]], "relaxed_in": "r²SCAN", "starting_structure": "a calculated one from the Alexandria database"}, "values": {"anisotropy_constant_MJ_per_m3": 0.21, "anisotropy_energy_meV_per_magnetic_atom": 0.12, "easy_axis": "c", "hard_axis": "[1 −1 0]", "direction_is_clear_of_the_k_point_error": true, "orbital_moments_μB": {"spins along c": {"Co": 0.061}, "spins along [110]": {"Co": 0.058}}}, "ground_state": {"method": "r²SCAN", "program": "dft", "energy_above_hull_meV_per_atom": 37, "magnetic_order": "antiferromagnetic"}, "notes_on_the_results": {"notes": ["Spin–orbit coupling is added to the collinear state by second variation. In r²SCAN the spin moments within atomic spheres are Co ±1.44 μB.", "The easiest direction is c. Spins along [110] cost 0.116 meV per magnetic atom more, and along [1 −1 0], the hardest, 0.146. The barrier between the first two is K = 0.214 MJ/m³, to within about 0.036 from the k-points and how they are summed. The order has less symmetry than the crystal, and this is for the domain whose spins are reversed by the shortest step along [1 −1 1] and kept by that along [111].", "In meV per magnetic atom, the energy along [110] less that along c is made of +0.099 from spin–orbit coupling in second variation with smearing, +0.016 from removing the smearing and +0.002 from the dipolar fields between the atoms (without a sample's shape). Half the change in each element's spin–orbit energy is Ca +0.000, Co +0.067, Rh +0.022, As −0.001. That splits what two elements cause together equally between them, and would add up to the first part if second order were exact.", "Orbital moments are means over a site's atoms, projected on orthogonalised (Löwdin) atomic orbitals, in second variation, and positive where parallel to the atom's spin.", "The dipolar part is summed over the spin density of the run without spin–orbit coupling. It leaves out each atom's field on itself, taking an atom to be all the points that lie nearest to it. With touching spheres as the atoms, it would be +0.001 meV per magnetic atom, in place of +0.002.", "In its projected form, r²SCAN sees the spin density only along the direction that is being tested, so a tilt of the spins away from that direction has no exchange field.", "The finest k-mesh has 2,400 points. The directions' energies are summed on it by tetrahedra, which have no smearing but converge more slowly with the k-mesh. The density, the spin and orbital moments and the elements' shares have a Gaussian smearing of 0.1 eV. The PAW data and the cutoff, of 561 eV, are the defaults of the DFT code.", "The remaining notes are on the crystal's structure and ground state.", "Against the structure on which the magnetic orders were first compared, the lowest one's relaxation strains the crystal by up to 1.6%."]}, "run_times": {"this_property": ["r²SCAN single point (10 atoms, 300 k-points, spin-polarised): 2.2 min on 4 vCPUs (Intel Xeon).", "NumPy and SciPy, dipolar sum over the spin density: 12 s on 4 vCPUs (Intel Xeon).", "r²SCAN single point with force-theorem magnetic anisotropy, continued from the converged state (10 atoms, 300 k-points, 2,400-point k-mesh for the non-self-consistent bands, spin-polarised): 33 min on 4 vCPUs (Intel Xeon).", "Together these used 2.4 vCPU-hours."]}}